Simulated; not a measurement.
{"formula": "Cs3SbO3", "space_group": "P2_13", "property": "lattice thermal conductivity", "of": {"temperature_K": 600}, "method": {"name": "the phonons' Boltzmann equation with three-phonon, four-phonon and isotope scattering, and wave-like tunnelling between branches, on forces from r²SCAN+rVV10", "program": "The DFT code, phono3py 4.13 and FourPhonon 1.3, with our own scripts for the force constants", "known_error": "In our tests near 300 K, some in PBEsol, crystals that were too anharmonic for this method or had imaginary modes came out at 0.3 to 4 times the measured value."}, "notes": ["An element's sites are numbered in the order in which the structure lists them.", "Wavevectors q are in the reciprocal axes of the conventional cell.", "The values leave out spin–orbit coupling.", "The remaining notes are on the crystal's structure and ground state.", "The gap in r²SCAN+rVV10 is typically 20 to 30% too narrow, by our tests."], "caution": "Some of these results are doubtful; see the notes after them.", "structure": {"cell": {"a": 9.078}, "sites": [["Cs", "4a", 0.02, 0.02, 0.02], ["Cs", "4a", 0.2736, 0.2736, 0.2736], ["Cs", "4a", 0.7779, 0.7779, 0.7779], ["Sb", "4a", 0.5046, 0.5046, 0.5046], ["O", "12b", 0.0057, 0.2062, 0.4595]], "relaxed_in": "r²SCAN+rVV10", "starting_structure": "a measured one from the Crystallography Open Database"}, "values": {"conductivity_W_per_m_K": null}, "ground_state": {"method": "r²SCAN+rVV10", "program": "dft", "energy_above_hull_meV_per_atom": 0, "magnetic_order": "none"}, "notes_on_the_results": {"notes": ["The conductivity isn't settled, since in displacements as large as thermal motion's at 600 K the cubic forces are 35.1% of the harmonic ones, and we trust force constants of the lattice at rest only up to 30%. The fitted force constants give no imaginary phonon.", "Its phonons' widths are on average 14.7% of their frequencies, where we trust this perturbation theory only up to 8%. Without four-phonon scattering, whose calculated rates are unsure once they are so high, the mean width would be 6.9%. The solution itself came to 0.46 W/(m K), as a mean over directions. That and the figures below may be far off, and count as no values. In our tests, crystals that were too anharmonic mostly came out at 0.4 to 0.9 times their measured conductivities, but CuI at 4 times. The force constants were fitted to the forces in 50 randomly displaced supercells, with Born charges found by perturbation theory with r²SCAN.", "The heat capacity is 1.50 MJ/(m³ K). In displacements as large as classical thermal motion's, the cubic forces are 35% of the harmonic ones. The strongest bonds set that figure, which says little of a loosely held atom. Over all the modes, most of which carry little heat, the phonons' widths are on average 14.7% of their frequencies, and would be 6.9% without four-phonon scattering. Four-phonon collisions make 31% of the scattering of those that carry the heat.", "Half of the heat is carried by phonons below 20 cm⁻¹, and nine tenths below 47, in a spectrum that reaches 671 and whose widest gap runs from 333 to 591. Half is carried by free paths of over 7.7 nm, in modes that hold 0.69% of the heat capacity. Half is carried by phonons that are faster than 1.4 km/s, and half by those that live longer than 4.2 ps. These medians follow whichever modes still carry the heat, so more scattering can raise them.", "By frequency, in steps of 10 cm⁻¹ from zero, the shares of the heat are 5, 45, 28, 11, 2, 1, 2 and 2%, with 4% above 80. By branch, counted from the lowest at each wavevector, the first 6 carry 27, 26, 28, 4, 2 and 1%, and the other 78 together 11%.", "These are the 8 modes with the largest shares of the heat on this mesh of 125 wavevectors, each with its number of equivalent wavevectors, its frequency, speed and lifetime, and their joint share: branch 3 at q = (1/5, 0, 0), ×6, 17 cm⁻¹, 2.2 km/s, 11 ps, 12.3%; branch 3 at q = (1/5, 1/5, 0), ×12, 27 cm⁻¹, 2.3 km/s, 4.1 ps, 8.4%; branch 2 at q = (1/5, 0, 0), ×6, 12 cm⁻¹, 1.5 km/s, 14 ps, 7.3%; branch 1 at q = (1/5, 0, 0), ×6, 11 cm⁻¹, 1.5 km/s, 12 ps, 6.2%; branch 2 at q = (1/5, 1/5, 0), ×12, 16 cm⁻¹, 1.5 km/s, 6.9 ps, 5.8%; branch 1 at q = (1/5, 1/5, 0), ×12, 10 cm⁻¹, 1.0 km/s, 11 ps, 4.5%; branch 2 at q = (2/5, 1/5, 1/5), ×24, 25 cm⁻¹, 1.4 km/s, 3.5 ps, 4.0%; branch 1 at q = (2/5, 1/5, 0), ×12, 19 cm⁻¹, 1.6 km/s, 4.8 ps, 3.6%. The modes nearest Γ also stand for the longer waves that the mesh misses, so their shares, and those of the lowest frequencies, depend on the mesh. The four-phonon rates are sampled at random, so the lifetime and share of a mode that is scattered mostly that way can be far off.", "It would be 23% higher without four-phonon scattering, the same with one isotope of each element, and the same by relaxation times. Tunnelling between modes gives 54% of it, or 0.25 W/(m K), which is left out of the shares of the heat above. Our own correction for the longest sound waves, which phono3py's mesh samples poorly, gives 9% of the conductivity. In grains of 100 nm, whose walls scatter every phonon, it is 0.44 W/(m K), or 96% as much. That includes 0.25 W/(m K) of tunnelling, which was calculated again with the walls' scattering added to the modes' widths. Of the heat in those grains, tunnelling aside, half is carried below 22 cm⁻¹ and nine tenths below 55, and the lowest three branches carry 80%. Tunnelling isn't calculated again for the mean values without four-phonon scattering and with one isotope of each element, but is held at 0.25 W/(m K).", "By the fitted force constants, the lowest optical mode at Γ is 40 cm⁻¹, with 81% of its kinetic energy on Cs (50% on Cs1 and 26% on Cs2) and 13% on Sb; and the lowest mode of the waves that double the cell, at M, is 22 cm⁻¹, with 73% of its kinetic energy on Cs (30% on Cs1 and 22% on Cs2) and 18% on Sb. Under 40 cm⁻¹ the fit can be off by tens of cm⁻¹, and can hide a weak instability. A mode can be low because its atoms are heavy, so these shares needn't show which atom is held most loosely.", "At 600 K its phonons are strongly damped. Heat then also shifts their frequencies, which is left out, and can change the value by a third or more.", "A separate calculation of its harmonic spectrum, by frozen waves, found no imaginary mode at its own wavevectors.", "The remaining notes are on the crystal's structure and ground state.", "Learned potentials relaxed some other structures of this formula and put them higher, and DFT didn't calculate them, so one may still be lower."]}, "run_times": {"this_property": ["Drawing of randomly displaced supercells: 2 s on 4 vCPUs (AMD EPYC).", "r²SCAN+rVV10 single point, 54 runs: from 11 s (84 atoms, 1 k-point) to 69 s (140 atoms, 4 k-points) on 16 vCPUs (AMD EPYC), summing to 21 min.", "r²SCAN DFPT permittivity and Born charges with their ground state (28 atoms, 3×3×3 k-mesh, further k-points of its own for the field's response): 22 s on 16 vCPUs (AMD EPYC).", "phono3py and FourPhonon, phonon Boltzmann transport with three-phonon scattering and randomly sampled four-phonon processes, after a fit of force constants to given forces (28 atoms, 125 three-phonon q-points): 3.7 min on 16 vCPUs (AMD EPYC).", "Together these used 6.8 vCPU-hours."]}}